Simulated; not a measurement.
{"formula": "Rh3InSnS2", "space_group": "R-3m", "property": "plasma frequency and Fermi velocity", "method": {"name": "r²SCAN", "program": "The DFT code and BoltzTraP2 26.3.1", "known_error": "In our tests on 28 metals, its plasma frequencies missed the measured ones by 13% in the median and were mostly too high, most of all in the magnets Fe and FeSn, at 1.7 and 2.6 times the measured."}, "notes": ["BoltzTraP2 interpolated the bands from 489 irreducible k-points. The sums over the Fermi surface are at 300 K, without spin–orbit coupling. The plasma frequency is Drude's, unscreened. All electrons are taken to have one mean free path λ, which isn't calculated. Correlations that make electrons heavier are left out."], "structure": {"cell": {"a": 5.69, "c": 13.319}, "sites": [["Rh", "9d", 0.5, 0, 0.5], ["In", "3b", 0, 0, 0.5], ["Sn", "3a", 0, 0, 0], ["S", "6c", 0, 0, 0.2857]], "relaxed_in": "r²SCAN", "starting_structure": "a calculated one, made by putting other elements into a structure from the Materials Project or the Crystallography Open Database and relaxing it with the learned potential PET-OMat"}, "values": {"plasma_frequency_eV": 1.47, "rms_fermi_velocity_1e5_m_per_s": 2.77, "resistivity_times_mean_free_path_1e-16_ohm_m2": 84.0, "lowest_plasma_frequency_eV": 1.29, "highest_plasma_frequency_eV": 1.56, "resistivity_times_mean_free_path_along_best_axis_1e-16_ohm_m2": 76.9, "resistivity_times_mean_free_path_along_worst_axis_1e-16_ohm_m2": 103}, "ground_state": {"method": "r²SCAN", "program": "dft", "energy_above_hull_meV_per_atom": 16, "magnetic_order": "none"}, "notes_on_the_results": {"notes": ["The plasma frequency is 1.56 eV in the ab plane and 1.29 along c, with a root mean square of 1.47. On their own k-mesh, these sums have 0.19 states per eV and atom at the Fermi level.", "The resistivity times λ is 76.9 × 10⁻¹⁶ Ω m² in the ab plane and 103 along c, with a harmonic mean of 84.0.", "The remaining notes are on the crystal's structure and ground state.", "The crystal lies 16 meV per atom above another structure of this formula, one from OQMD in space group R-3m too but with its atoms arranged differently."]}, "run_times": {"this_property": ["r²SCAN single point with band energies, 2 runs (7 atoms, 7×7×7 k-mesh): 10 s (bands at 77 k-points) and 19 s (bands at 189 k-points) on 4 vCPUs (AMD EPYC).", "r²SCAN single point with band energies, 3 runs (7 atoms, 7×7×7 k-mesh): from 10 s (bands at 489 k-points) to 13 s (bands at 320 k-points) on 16 vCPUs (AMD EPYC), summing to 34 s.", "BoltzTraP2, band interpolation and Boltzmann transport, 3 runs (7 atoms, 3 bands): from 3 s (77 irreducible k-points) to 4 s (489 irreducible k-points) on 4 vCPUs (AMD EPYC), summing to 11 s.", "Together these used 12 vCPU-minutes."]}}